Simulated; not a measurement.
{"formula": "CdZnSe2", "space_group": "Pnma", "property": "electronic permittivity and Born charges", "method": {"name": "HSE06 perturbation theory, with the ions held, on the structure from r²SCAN+rVV10", "program": "dft", "known_error": "In our tests of HSE06 on 19 crystals without moments, the electronic permittivity was typically 2% from the measured one, and at worst 35% too low."}, "notes": ["The indices and the reflectance, at normal incidence, hold well below the gap and above the vibrations, and the polarisability is by Clausius and Mossotti's relation. A single permittivity is a mean over directions, and the single index and the reflectance follow from the mean electronic permittivity. The principal indices are listed lowest first, and the birefringence is their spread.", "Tensors have x along a and y in the plane of a and b, and a Born tensor is that of the atom at its site's listed position, with a row for each direction of the field. An element's sites are numbered in the structure's order.", "The remaining notes are on the crystal's structure and ground state.", "The gap in r²SCAN+rVV10 is typically 20 to 30% too narrow, by our tests."], "caution": "Some of these results are doubtful; see the notes after them.", "values": {"electronic_permittivity": 6.69, "refractive_index": 2.59, "principal_refractive_indices": [2.52, 2.606, 2.631], "birefringence": 0.111, "reflectance_below_the_gap": 0.196, "electronic_polarisability_Å3_per_formula_unit": 15.2, "electronic_permittivity_tensor": [[6.35, 0, 0], [0, 6.92, 0], [0, 0, 6.79]], "born_charges_e": [{"site": "Cd", "mean": 2.41, "tensor": [[2.05, 0, 0.61], [0, 2.77, 0], [0.31, 0, 2.43]]}, {"site": "Zn", "mean": 2.19, "tensor": [[2.16, 0, -0.29], [0, 2.21, 0], [-0.02, 0, 2.2]]}, {"site": "Se1", "mean": -2.15, "tensor": [[-2.29, 0, 0.05], [0, -1.9, 0], [-0.05, 0, -2.25]]}, {"site": "Se2", "mean": -2.46, "tensor": [[-1.91, 0, -0.33], [0, -3.08, 0], [-0.4, 0, -2.37]]}]}, "structure": {"cell": {"a": 6.739, "b": 3.949, "c": 14.593}, "sites": [["Cd", "4c", 0.1737, 0.25, 0.0909], ["Zn", "4c", 0.3036, 0.25, 0.8374], ["Se", "4c", 0.163, 0.25, 0.6846], ["Se", "4c", 0.2877, 0.25, 0.4305]], "relaxed_in": "r²SCAN+rVV10", "starting_structure": "a calculated one from the Alexandria database"}, "ground_state": {"method": "r²SCAN+rVV10", "program": "dft", "energy_above_hull_meV_per_atom": 85, "magnetic_order": "none"}, "notes_on_the_results": {"notes": ["Those differ slightly, which adds to the error of any difference between the runs, and can by itself fail a check.", "The field's k-mesh was a little too coarse. So HSE06's response is corrected by two thirds of the change that r²SCAN shows from that mesh to a converged one, since HSE06's electronic permittivity changed by about that share in our tests. Uncorrected, the mean electronic permittivity is 6.52.", "Where the gap without exact exchange is narrow or closed, as it is here, HSE06's electronic permittivity can be far off.", "The structure's stability wasn't tested in HSE06. In r²SCAN+rVV10 a vibration at Γ is imaginary, at 32i cm⁻¹.", "The remaining notes are on the crystal's structure and ground state.", "Another structure of this formula, one built by analogy in space group I-42d, lies 81 meV per atom below the crystal."]}, "run_times": {"this_property": ["HSE06 single point (16 atoms, 24 k-points): 17 s on 16 vCPUs (AMD EPYC).", "HSE06 DFPT permittivity and Born charges with their ground state (16 atoms, 24 k-points): 20 min on 32 vCPUs (Intel Xeon).", "r²SCAN DFPT permittivity and Born charges with their ground state (16 atoms, 24 k-points): 73 s on 16 vCPUs (AMD EPYC).", "r²SCAN DFPT permittivity and Born charges with their ground state (16 atoms, 64 k-points, 512-point k-mesh for the density and further k-points of its own for the field's response): 4.7 min on 16 vCPUs (AMD EPYC).", "Together these used 12 vCPU-hours."]}}